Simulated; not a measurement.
{"material": "amorphous Sc₀.₉Si₀.₁O₁.₅₅ on GaN", "family": "amorphous insulators on GaN and silicon carbide", "design": {"channel": "GaN", "host": "Sc", "guest": "Si", "share": 0.1, "nitrogen": 0}, "what": "one periodic stack of amorphous Sc₀.₉Si₀.₁O₁.₅₅ and GaN(0001), with two interfaces", "formula": "Ga120Sc40H18N120O77Si4", "method": "Quenched from the melt with the learned potential PET-MAD, and partly relaxed in r²SCAN with the channel's inner planes held. The barriers use this stack's line-up, HSE06 edges for the channel, and dielectric-dependent PBE0 edges for the vibrating glass. The channel is two mirrored halves, whose backs are capped with hydrogen and face each other across a gap.", "check_against_measurements": {"summary": "Barriers for holes were compared with 18 photoemission values from three groups, mostly of simple oxides on GaN. A change of insulator within one group's values was 0.63 eV off, against 1.03 eV for predicting no change, but among the metal oxides alone it was hardly better than predicting no change. Barriers for electrons failed the same check (1.6 eV off, no better than no change), and oxynitrides, the interface's own dipole and the other properties are unchecked.", "properties": {"barrier for holes": {"bar": "missed, with an error in a change of 0.63 eV, where 0.5 was allowed and predicting no change gives 1.03", "least_change_taken_as_resolved": "0.65 eV"}}, "failed": {"barrier for electrons": "an error in a change of 1.63 eV, against a bar of 0.50 and 1.60 for predicting no change"}}, "caveats": ["The hybrid's gaps of these glasses can miss those of real films by about 2 eV either way. Silica's is 9.9 eV against a measured 8.9 (Afanas'ev and Stesmans, 2000), and MgO's barriers on GaN are 2.3 eV for holes and 0.1 for electrons, against a measured 1.2 and 2.8 (Supardan and colleagues, 2019)."], "caution": "Some of these results are doubtful; see the notes after them.", "quench_ps": 13.8, "barriers_ev": {"electrons": 2.276, "holes": 0.734}, "r2scan_gap_at_one_k_point_ev": 2.359, "largest_force_left_ev_angstrom": 0.053, "structure_from_learned_potential": {"lattice_angstrom": [[9.567, 5.524, 0.0], [-9.567, 5.524, 0.0], [0.0, 0.0, 46.903]], "sites_fractional": [["Ga", 0.9962, 0.4987, 0.5969], ["Ga", 0.1659, 0.8363, 0.5975], ["Ga", 0.0008, 0.0021, 0.5989], ["Ga", 0.1651, 0.3344, 0.5987], ["Ga", 0.3333, 0.6681, 0.5909], ["Ga", 0.3348, 0.1705, 0.5969], ["Ga", 0.5038, 0.5013, 0.5985], ["Ga", 0.6703, 0.8423, 0.5999], ["Ga", 0.501, 0.0068, 0.5997], ["Ga", 0.6688, 0.3384, 0.5956], ["Ga", 0.8391, 0.6701, 0.5996], ["Ga", 0.8342, 0.169, 0.5999], ["N", 0.166, 0.6682, 0.5842], ["N", 0.3341, 0.0018, 0.5845], ["N", 0.1671, 0.1701, 0.5845], ["N", 0.3353, 0.5013, 0.5848], ["N", 0.4996, 0.8378, 0.5852], ["N", 0.5002, 0.3358, 0.5832], ["N", 0.6697, 0.6727, 0.5866], ["N", 0.8347, 0.0048, 0.5844], ["N", 0.6679, 0.1676, 0.5849], ["N", 0.8357, 0.505, 0.583], ["N", 0.0008, 0.8357, 0.5844], ["N", 0.0001, 0.3337, 0.5846], ["Ga", 0.1649, 0.6669, 0.5419], ["Ga", 0.3338, 0.0003, 0.5429], ["Ga", 0.1661, 0.1665, 0.543], ["Ga", 0.3335, 0.498, 0.5422], ["Ga", 0.5024, 0.8361, 0.5425], ["Ga", 0.4999, 0.3334, 0.5422], ["Ga", 0.6678, 0.668, 0.5439], ["Ga", 0.834, 0.0012, 0.5433], ["Ga", 0.6675, 0.1665, 0.5431], ["Ga", 0.8336, 0.5012, 0.5422], ["Ga", 0.9994, 0.8336, 0.543], ["Ga", 0.9995, 0.3324, 0.543], ["N", 0.0, 0.5, 0.5292], ["N", 0.1667, 0.8333, 0.5292], ["N", 0.0, 0.0, 0.5292], ["N", 0.1667, 0.3333, 0.5292], ["N", 0.3333, 0.6667, 0.5292], ["N", 0.3333, 0.1667, 0.5292], ["N", 0.5, 0.5, 0.5292], ["N", 0.6667, 0.8333, 0.5292], ["N", 0.5, 0.0, 0.5292], ["N", 0.6667, 0.3333, 0.5292], ["N", 0.8333, 0.6667, 0.5292], ["N", 0.8333, 0.1667, 0.5292], ["Ga", 0.0, 0.5, 0.4875], ["Ga", 0.1667, 0.8333, 0.4875], ["Ga", 0.0, 0.0, 0.4875], ["Ga", 0.1667, 0.3333, 0.4875], ["Ga", 0.3333, 0.6667, 0.4875], ["Ga", 0.3333, 0.1667, 0.4875], ["Ga", 0.5, 0.5, 0.4875], ["Ga", 0.6667, 0.8333, 0.4875], ["Ga", 0.5, 0.0, 0.4875], ["Ga", 0.6667, 0.3333, 0.4875], ["Ga", 0.8333, 0.6667, 0.4875], ["Ga", 0.8333, 0.1667, 0.4875], ["N", 0.1667, 0.6667, 0.4738], ["N", 0.3333, 1.0, 0.4738], ["N", 0.1667, 0.1667, 0.4738], ["N", 0.3333, 0.5, 0.4738], ["N", 0.5, 0.8333, 0.4738], ["N", 0.5, 0.3333, 0.4738], ["N", 0.6667, 0.6667, 0.4738], ["N", 0.8333, 1.0, 0.4738], ["N", 0.6667, 0.1667, 0.4738], ["N", 0.8333, 0.5, 0.4738], ["N", 0.0, 0.8333, 0.4738], ["N", 1.0, 0.3333, 0.4738], ["Ga", 0.1667, 0.6667, 0.4321], ["Ga", 0.3333, 1.0, 0.4321], ["Ga", 0.1667, 0.1667, 0.4321], ["Ga", 0.3333, 0.5, 0.4321], ["Ga", 0.5, 0.8333, 0.4321], ["Ga", 0.5, 0.3333, 0.4321], ["Ga", 0.6667, 0.6667, 0.4321], ["Ga", 0.8333, 1.0, 0.4321], ["Ga", 0.6667, 0.1667, 0.4321], ["Ga", 0.8333, 0.5, 0.4321], ["Ga", 0.0, 0.8333, 0.4321], ["Ga", 1.0, 0.3333, 0.4321], ["N", 0.0, 0.5, 0.4184], ["N", 0.1667, 0.8333, 0.4184], ["N", 0.0, 0.0, 0.4184], ["N", 0.1667, 0.3333, 0.4184], ["N", 0.3333, 0.6667, 0.4184], ["N", 0.3333, 0.1667, 0.4184], ["N", 0.5, 0.5, 0.4184], ["N", 0.6667, 0.8333, 0.4184], ["N", 0.5, 0.0, 0.4184], ["N", 0.6667, 0.3333, 0.4184], ["N", 0.8333, 0.6667, 0.4184], ["N", 0.8333, 0.1667, 0.4184], ["Ga", 0.0, 0.5, 0.3767], ["Ga", 0.1667, 0.8333, 0.3767], ["Ga", 0.0, 0.0, 0.3767], ["Ga", 0.1667, 0.3333, 0.3767], ["Ga", 0.3333, 0.6667, 0.3767], ["Ga", 0.3333, 0.1667, 0.3767], ["Ga", 0.5, 0.5, 0.3767], ["Ga", 0.6667, 0.8333, 0.3767], ["Ga", 0.5, 0.0, 0.3767], ["Ga", 0.6667, 0.3333, 0.3767], ["Ga", 0.8333, 0.6667, 0.3767], ["Ga", 0.8333, 0.1667, 0.3767], ["N", 0.1667, 0.6667, 0.3631], ["N", 0.3333, 1.0, 0.3631], ["N", 0.1667, 0.1667, 0.3631], ["N", 0.3333, 0.5, 0.3631], ["N", 0.5, 0.8333, 0.3631], ["N", 0.5, 0.3333, 0.3631], ["N", 0.6667, 0.6667, 0.3631], ["N", 0.8333, 1.0, 0.3631], ["N", 0.6667, 0.1667, 0.3631], ["N", 0.8333, 0.5, 0.3631], ["N", 0.0, 0.8333, 0.3631], ["N", 1.0, 0.3333, 0.3631], ["H", 0.3333, 1.0, 0.3413], ["H", 0.1667, 0.1667, 0.3413], ["H", 0.3333, 0.5, 0.3413], ["H", 0.5, 0.8333, 0.3413], ["H", 0.6667, 0.6667, 0.3413], ["H", 0.6667, 0.1667, 0.3413], ["H", 0.8333, 0.5, 0.3413], ["H", 0.0, 0.8333, 0.3413], ["H", 1.0, 0.3333, 0.3413], ["Ga", 0.9993, 0.4971, 0.0071], ["Ga", 0.1694, 0.8315, 0.0012], ["Ga", 0.9992, 0.9952, 0.9979], ["Ga", 0.1705, 0.3317, 0.0002], ["Ga", 0.3381, 0.6653, 0.9998], ["Ga", 0.33, 0.1657, 0.0014], ["Ga", 0.5029, 0.4959, 0.997], ["Ga", 0.6671, 0.8288, 0.9982], ["Ga", 0.4978, 0.9957, 0.0018], ["Ga", 0.6578, 0.3204, 0.0007], ["Ga", 0.8291, 0.6586, 0.9979], ["Ga", 0.8323, 0.1625, 0.9977], ["N", 0.1683, 0.663, 0.0142], ["N", 0.3318, 0.998, 0.0146], ["N", 0.1608, 0.1616, 0.0141], ["N", 0.3372, 0.4985, 0.0133], ["N", 0.501, 0.8301, 0.0141], ["N", 0.4984, 0.3316, 0.0143], ["N", 0.6674, 0.6626, 0.0125], ["N", 0.8352, 0.9981, 0.0124], ["N", 0.6681, 0.1615, 0.0142], ["N", 0.8289, 0.4926, 0.0131], ["N", 0.997, 0.8263, 0.0124], ["N", 0.9995, 0.3292, 0.0127], ["Ga", 0.169, 0.6679, 0.0563], ["Ga", 0.3336, 0.0004, 0.0559], ["Ga", 0.1654, 0.1653, 0.0554], ["Ga", 0.3349, 0.5, 0.0548], ["Ga", 0.5009, 0.8329, 0.0554], ["Ga", 0.4995, 0.334, 0.0554], ["Ga", 0.6662, 0.6661, 0.0544], ["Ga", 0.8337, 0.9995, 0.0543], ["Ga", 0.6674, 0.166, 0.0555], ["Ga", 0.831, 0.4996, 0.0558], ["Ga", 0.999, 0.8328, 0.0546], ["Ga", 0.9997, 0.3303, 0.0557], ["N", 0.0, 0.5, 0.069], ["N", 0.1667, 0.8333, 0.069], ["N", 0.0, 0.0, 0.069], ["N", 0.1667, 0.3333, 0.069], ["N", 0.3333, 0.6667, 0.069], ["N", 0.3333, 0.1667, 0.069], ["N", 0.5, 0.5, 0.069], ["N", 0.6667, 0.8333, 0.069], ["N", 0.5, 0.0, 0.069], ["N", 0.6667, 0.3333, 0.069], ["N", 0.8333, 0.6667, 0.069], ["N", 0.8333, 0.1667, 0.069], ["Ga", 0.0, 0.5, 0.1107], ["Ga", 0.1667, 0.8333, 0.1107], ["Ga", 0.0, 0.0, 0.1107], ["Ga", 0.1667, 0.3333, 0.1107], ["Ga", 0.3333, 0.6667, 0.1107], ["Ga", 0.3333, 0.1667, 0.1107], ["Ga", 0.5, 0.5, 0.1107], ["Ga", 0.6667, 0.8333, 0.1107], ["Ga", 0.5, 0.0, 0.1107], ["Ga", 0.6667, 0.3333, 0.1107], ["Ga", 0.8333, 0.6667, 0.1107], ["Ga", 0.8333, 0.1667, 0.1107], ["N", 0.1667, 0.6667, 0.1244], ["N", 0.3333, 1.0, 0.1244], ["N", 0.1667, 0.1667, 0.1244], ["N", 0.3333, 0.5, 0.1244], ["N", 0.5, 0.8333, 0.1244], ["N", 0.5, 0.3333, 0.1244], ["N", 0.6667, 0.6667, 0.1244], ["N", 0.8333, 1.0, 0.1244], ["N", 0.6667, 0.1667, 0.1244], ["N", 0.8333, 0.5, 0.1244], ["N", 0.0, 0.8333, 0.1244], ["N", 1.0, 0.3333, 0.1244], ["Ga", 0.1667, 0.6667, 0.1661], ["Ga", 0.3333, 1.0, 0.1661], ["Ga", 0.1667, 0.1667, 0.1661], ["Ga", 0.3333, 0.5, 0.1661], ["Ga", 0.5, 0.8333, 0.1661], ["Ga", 0.5, 0.3333, 0.1661], ["Ga", 0.6667, 0.6667, 0.1661], ["Ga", 0.8333, 1.0, 0.1661], ["Ga", 0.6667, 0.1667, 0.1661], ["Ga", 0.8333, 0.5, 0.1661], ["Ga", 0.0, 0.8333, 0.1661], ["Ga", 1.0, 0.3333, 0.1661], ["N", 0.0, 0.5, 0.1798], ["N", 0.1667, 0.8333, 0.1798], ["N", 0.0, 0.0, 0.1798], ["N", 0.1667, 0.3333, 0.1798], ["N", 0.3333, 0.6667, 0.1798], ["N", 0.3333, 0.1667, 0.1798], ["N", 0.5, 0.5, 0.1798], ["N", 0.6667, 0.8333, 0.1798], ["N", 0.5, 0.0, 0.1798], ["N", 0.6667, 0.3333, 0.1798], ["N", 0.8333, 0.6667, 0.1798], ["N", 0.8333, 0.1667, 0.1798], ["Ga", 0.0, 0.5, 0.2215], ["Ga", 0.1667, 0.8333, 0.2215], ["Ga", 0.0, 0.0, 0.2215], ["Ga", 0.1667, 0.3333, 0.2215], ["Ga", 0.3333, 0.6667, 0.2215], ["Ga", 0.3333, 0.1667, 0.2215], ["Ga", 0.5, 0.5, 0.2215], ["Ga", 0.6667, 0.8333, 0.2215], ["Ga", 0.5, 0.0, 0.2215], ["Ga", 0.6667, 0.3333, 0.2215], ["Ga", 0.8333, 0.6667, 0.2215], ["Ga", 0.8333, 0.1667, 0.2215], ["N", 0.1667, 0.6667, 0.2351], ["N", 0.3333, 1.0, 0.2351], ["N", 0.1667, 0.1667, 0.2351], ["N", 0.3333, 0.5, 0.2351], ["N", 0.5, 0.8333, 0.2351], ["N", 0.5, 0.3333, 0.2351], ["N", 0.6667, 0.6667, 0.2351], ["N", 0.8333, 1.0, 0.2351], ["N", 0.6667, 0.1667, 0.2351], ["N", 0.8333, 0.5, 0.2351], ["N", 0.0, 0.8333, 0.2351], ["N", 1.0, 0.3333, 0.2351], ["H", 0.3333, 1.0, 0.2569], ["H", 0.1667, 0.1667, 0.2569], ["H", 0.3333, 0.5, 0.2569], ["H", 0.5, 0.8333, 0.2569], ["H", 0.6667, 0.6667, 0.2569], ["H", 0.6667, 0.1667, 0.2569], ["H", 0.8333, 0.5, 0.2569], ["H", 0.0, 0.8333, 0.2569], ["H", 1.0, 0.3333, 0.2569], ["O", 0.2863, 0.5077, 0.8485], ["O", 0.0044, 0.5005, 0.6358], ["Sc", 0.5094, 0.3662, 0.7202], ["O", 0.6576, 0.529, 0.7418], ["O", 0.621, 0.3501, 0.6876], ["Sc", 0.8599, 0.0196, 0.6607], ["Sc", 0.996, 0.5103, 0.7194], ["O", 0.2061, 0.2277, 0.8552], ["O", 0.8422, 0.1882, 0.6403], ["O", 0.9239, 0.5528, 0.8558], ["Sc", 0.0078, 0.8049, 0.9426], ["O", 0.518, 0.2063, 0.7402], ["O", 0.2102, 0.7697, 0.85], ["O", 0.8614, 0.4296, 0.92], ["Sc", 0.8039, 0.5298, 0.7772], ["Sc", 0.5733, 0.2838, 0.8251], ["Sc", 0.0241, 0.7356, 0.8355], ["Sc", 0.6887, 0.2336, 0.6625], ["O", 0.4786, 0.653, 0.7287], ["O", 0.269, 0.1045, 0.6948], ["O", 0.1771, 0.3508, 0.6384], ["O", 0.6623, 0.65, 0.689], ["O", 0.3272, 0.8704, 0.6874], ["O", 0.3139, 0.161, 0.9628], ["O", 0.0707, 0.3574, 0.7358], ["O", 0.9995, 0.6381, 0.7977], ["Sc", 0.0267, 0.3696, 0.6634], ["O", 0.0017, 0.9013, 0.7044], ["Sc", 0.8884, 0.2494, 0.9168], ["O", 0.0806, 0.1276, 0.7344], ["O", 0.064, 0.4069, 0.8057], ["O", 0.7133, 0.6581, 0.7923], ["Sc", 0.6783, 0.5113, 0.6595], ["O", 0.9176, 0.9257, 0.8015], ["Sc", 0.8337, 0.7195, 0.7179], ["O", 0.3292, 0.1684, 0.6364], ["Si", 0.1375, 0.0288, 0.7189], ["O", 0.2047, 0.2172, 0.7976], ["O", 0.6685, 0.8925, 0.637], ["Si", 0.9891, 0.1995, 0.7223], ["O", 0.2227, 0.9934, 0.7441], ["Sc", 0.7199, 0.2481, 0.7247], ["O", 0.062, 0.9092, 0.8579], ["Sc", 0.0895, 0.0432, 0.8258], ["Sc", 0.3233, 0.3236, 0.6572], ["Sc", 0.4233, 0.1082, 0.939], ["O", 0.5086, 0.4961, 0.9577], ["O", 0.2011, 0.5593, 0.9102], ["O", 0.1683, 0.8097, 0.9621], ["O", 0.7576, 0.3886, 0.8065], ["Sc", 0.6486, 0.9863, 0.9432], ["O", 0.4909, 0.3689, 0.8522], ["O", 0.541, 0.2531, 0.9076], ["Sc", 0.1693, 0.3541, 0.7743], ["Sc", 0.359, 0.1966, 0.7747], ["O", 0.8545, 0.6515, 0.6385], ["O", 0.6929, 0.2253, 0.8505], ["O", 0.9104, 0.6163, 0.6962], ["Sc", 0.305, 0.9991, 0.6584], ["O", 0.668, 0.8408, 0.9598], ["O", 0.5874, 0.0897, 0.6942], ["O", 0.0383, 0.2082, 0.9104], ["O", 0.3182, 0.3619, 0.9082], ["Sc", 0.5152, 0.5395, 0.7696], ["Sc", 0.6937, 0.4379, 0.9355], ["Sc", 0.4069, 0.0175, 0.7208], ["Sc", 0.3482, 0.3854, 0.8278], ["O", 0.6783, 0.3571, 0.634], ["O", 0.0168, 0.9818, 0.9581], ["O", 0.8211, 0.1603, 0.9582], ["O", 0.3638, 0.3529, 0.7494], ["O", 0.7048, 0.9229, 0.6915], ["O", 0.4096, 0.4426, 0.6921], ["Si", 0.5026, 0.6138, 0.6963], ["Sc", 0.3415, 0.4947, 0.9405], ["O", 0.9867, 0.997, 0.6371], ["O", 0.1694, 0.9319, 0.8057], ["O", 0.3381, 0.5202, 0.7913], ["O", 0.4546, 0.1198, 0.7998], ["O", 0.7079, 0.0843, 0.9051], ["Si", 0.8337, 0.8057, 0.7784], ["Sc", 0.2226, 0.9163, 0.8826], ["O", 0.3933, 0.9307, 0.9095], ["O", 0.6241, 0.2928, 0.9623], ["O", 0.0012, 0.1921, 0.6876], ["O", 0.7606, 0.8395, 0.7515], ["Sc", 0.0164, 0.5464, 0.8925], ["O", 0.9814, 0.3604, 0.8747], ["Sc", 0.3132, 0.7079, 0.713], ["O", 0.1306, 0.5583, 0.6856], ["Sc", 0.6614, 0.9203, 0.7314], ["O", 0.8353, 0.4192, 0.7464], ["O", 0.156, 0.6753, 0.7388], ["O", 0.3389, 0.6629, 0.9605], ["Sc", 0.3684, 0.2441, 0.8824], ["O", 0.4953, 0.0256, 0.6395], ["Sc", 0.2682, 0.7493, 0.9318], ["Sc", 0.2302, 0.5938, 0.817], ["O", 0.8577, 0.3331, 0.6908], ["O", 0.8247, 0.1293, 0.7338], ["O", 0.1861, 0.3359, 0.9613], ["Sc", 0.8884, 0.3771, 0.835], ["O", 0.0898, 0.7484, 0.9094], ["O", 0.2973, 0.7793, 0.7949], ["O", 0.9294, 0.7543, 0.7589], ["O", 0.1671, 0.8318, 0.6371], ["Sc", 0.1387, 0.7869, 0.7717], ["Sc", 0.0264, 0.6593, 0.6602], ["Sc", 0.3408, 0.9397, 0.8207], ["O", 0.4985, 0.4759, 0.6376], ["Sc", 0.5398, 0.8999, 0.6677], ["O", 0.4365, 0.6919, 0.6776], ["Sc", 0.1688, 0.369, 0.8811], ["Sc", 0.5737, 0.1191, 0.8825], ["O", 0.4893, 0.9937, 0.9625], ["Sc", 0.157, 0.1658, 0.9361], ["O", 0.4925, 0.38, 0.7965], ["O", 0.2437, 0.0721, 0.9103], ["O", 0.3925, 0.0702, 0.8591], ["O", 0.4649, 0.8887, 0.7358], ["O", 0.8371, 0.636, 0.9581]]}, "structure_after_r2scan": {"lattice_angstrom": [[9.567, 5.524, 0.0], [-9.567, 5.524, 0.0], [0.0, 0.0, 46.903]], "sites_fractional": [["Ga", 0.9959, 0.4996, 0.5974], ["Ga", 0.1653, 0.8372, 0.5977], ["Ga", 0.0001, 0.0033, 0.5993], ["Ga", 0.1645, 0.3347, 0.5993], ["Ga", 0.3327, 0.6686, 0.5914], ["Ga", 0.3343, 0.1716, 0.597], ["Ga", 0.5022, 0.5013, 0.5991], ["Ga", 0.6699, 0.8436, 0.6003], ["Ga", 0.5002, 0.0076, 0.5998], ["Ga", 0.6682, 0.3395, 0.5961], ["Ga", 0.8383, 0.6704, 0.5998], ["Ga", 0.8335, 0.17, 0.6005], ["N", 0.1654, 0.6689, 0.5843], ["N", 0.3334, 0.0028, 0.5845], ["N", 0.1666, 0.1709, 0.5846], ["N", 0.3342, 0.5015, 0.585], ["N", 0.4992, 0.8385, 0.5853], ["N", 0.4999, 0.3368, 0.5833], ["N", 0.6686, 0.673, 0.5868], ["N", 0.8341, 0.006, 0.5847], ["N", 0.6677, 0.169, 0.5851], ["N", 0.8354, 0.5056, 0.5831], ["N", 0.0001, 0.8366, 0.5845], ["N", 0.9998, 0.3346, 0.5849], ["Ga", 0.1647, 0.6669, 0.5422], ["Ga", 0.3337, 0.0005, 0.5431], ["Ga", 0.166, 0.1666, 0.5432], ["Ga", 0.3334, 0.4979, 0.5425], ["Ga", 0.5023, 0.8362, 0.5428], ["Ga", 0.4999, 0.3335, 0.5424], ["Ga", 0.6677, 0.668, 0.5442], ["Ga", 0.834, 0.0015, 0.5436], ["Ga", 0.6676, 0.1668, 0.5434], ["Ga", 0.8336, 0.5013, 0.5425], ["Ga", 0.9992, 0.8338, 0.5432], ["Ga", 0.9994, 0.3324, 0.5434], ["N", 0.0, 0.5, 0.5292], ["N", 0.1667, 0.8333, 0.5292], ["N", 0.0, 0.0, 0.5292], ["N", 0.1667, 0.3333, 0.5292], ["N", 0.3333, 0.6667, 0.5292], ["N", 0.3333, 0.1667, 0.5292], ["N", 0.5, 0.5, 0.5292], ["N", 0.6667, 0.8333, 0.5292], ["N", 0.5, 0.0, 0.5292], ["N", 0.6667, 0.3333, 0.5292], ["N", 0.8333, 0.6667, 0.5292], ["N", 0.8333, 0.1667, 0.5292], ["Ga", 0.0, 0.5, 0.4875], ["Ga", 0.1667, 0.8333, 0.4875], ["Ga", 0.0, 0.0, 0.4875], ["Ga", 0.1667, 0.3333, 0.4875], ["Ga", 0.3333, 0.6667, 0.4875], ["Ga", 0.3333, 0.1667, 0.4875], ["Ga", 0.5, 0.5, 0.4875], ["Ga", 0.6667, 0.8333, 0.4875], ["Ga", 0.5, 0.0, 0.4875], ["Ga", 0.6667, 0.3333, 0.4875], ["Ga", 0.8333, 0.6667, 0.4875], ["Ga", 0.8333, 0.1667, 0.4875], ["N", 0.1667, 0.6667, 0.4738], ["N", 0.3333, 1.0, 0.4738], ["N", 0.1667, 0.1667, 0.4738], ["N", 0.3333, 0.5, 0.4738], ["N", 0.5, 0.8333, 0.4738], ["N", 0.5, 0.3333, 0.4738], ["N", 0.6667, 0.6667, 0.4738], ["N", 0.8333, 1.0, 0.4738], ["N", 0.6667, 0.1667, 0.4738], ["N", 0.8333, 0.5, 0.4738], ["N", 0.0, 0.8333, 0.4738], ["N", 1.0, 0.3333, 0.4738], ["Ga", 0.1667, 0.6667, 0.4321], ["Ga", 0.3333, 1.0, 0.4321], ["Ga", 0.1667, 0.1667, 0.4321], ["Ga", 0.3333, 0.5, 0.4321], ["Ga", 0.5, 0.8333, 0.4321], ["Ga", 0.5, 0.3333, 0.4321], ["Ga", 0.6667, 0.6667, 0.4321], ["Ga", 0.8333, 1.0, 0.4321], ["Ga", 0.6667, 0.1667, 0.4321], ["Ga", 0.8333, 0.5, 0.4321], ["Ga", 0.0, 0.8333, 0.4321], ["Ga", 1.0, 0.3333, 0.4321], ["N", 0.0, 0.5, 0.4184], ["N", 0.1667, 0.8333, 0.4184], ["N", 0.0, 0.0, 0.4184], ["N", 0.1667, 0.3333, 0.4184], ["N", 0.3333, 0.6667, 0.4184], ["N", 0.3333, 0.1667, 0.4184], ["N", 0.5, 0.5, 0.4184], ["N", 0.6667, 0.8333, 0.4184], ["N", 0.5, 0.0, 0.4184], ["N", 0.6667, 0.3333, 0.4184], ["N", 0.8333, 0.6667, 0.4184], ["N", 0.8333, 0.1667, 0.4184], ["Ga", 0.0, 0.5, 0.3767], ["Ga", 0.1667, 0.8333, 0.3767], ["Ga", 0.0, 0.0, 0.3767], ["Ga", 0.1667, 0.3333, 0.3767], ["Ga", 0.3333, 0.6667, 0.3767], ["Ga", 0.3333, 0.1667, 0.3767], ["Ga", 0.5, 0.5, 0.3767], ["Ga", 0.6667, 0.8333, 0.3767], ["Ga", 0.5, 0.0, 0.3767], ["Ga", 0.6667, 0.3333, 0.3767], ["Ga", 0.8333, 0.6667, 0.3767], ["Ga", 0.8333, 0.1667, 0.3767], ["N", 0.1667, 0.6667, 0.3631], ["N", 0.3333, 1.0, 0.3631], ["N", 0.1667, 0.1667, 0.3631], ["N", 0.3333, 0.5, 0.3631], ["N", 0.5, 0.8333, 0.3631], ["N", 0.5, 0.3333, 0.3631], ["N", 0.6667, 0.6667, 0.3631], ["N", 0.8333, 1.0, 0.3631], ["N", 0.6667, 0.1667, 0.3631], ["N", 0.8333, 0.5, 0.3631], ["N", 0.0, 0.8333, 0.3631], ["N", 1.0, 0.3333, 0.3631], ["H", 0.3333, 1.0, 0.3413], ["H", 0.1667, 0.1667, 0.3413], ["H", 0.3333, 0.5, 0.3413], ["H", 0.5, 0.8333, 0.3413], ["H", 0.6667, 0.6667, 0.3413], ["H", 0.6667, 0.1667, 0.3413], ["H", 0.8333, 0.5, 0.3413], ["H", 0.0, 0.8333, 0.3413], ["H", 1.0, 0.3333, 0.3413], ["Ga", 0.9997, 0.4977, 0.0067], ["Ga", 0.1696, 0.832, 0.0011], ["Ga", 0.9998, 0.996, 0.998], ["Ga", 0.1709, 0.3322, 0.0002], ["Ga", 0.3383, 0.666, 0.9997], ["Ga", 0.3307, 0.1665, 0.0013], ["Ga", 0.5035, 0.4966, 0.9971], ["Ga", 0.6671, 0.8294, 0.9982], ["Ga", 0.4982, 0.9964, 0.0016], ["Ga", 0.6582, 0.321, 0.0007], ["Ga", 0.8297, 0.6597, 0.9978], ["Ga", 0.8319, 0.1627, 0.9977], ["N", 0.1687, 0.6637, 0.0141], ["N", 0.3324, 0.9988, 0.0146], ["N", 0.1617, 0.1623, 0.0141], ["N", 0.3377, 0.4994, 0.0133], ["N", 0.5012, 0.8309, 0.0141], ["N", 0.4988, 0.3321, 0.0144], ["N", 0.6681, 0.6636, 0.0126], ["N", 0.8354, 0.9986, 0.0125], ["N", 0.6682, 0.1619, 0.0143], ["N", 0.8292, 0.4933, 0.013], ["N", 0.9977, 0.8271, 0.0125], ["N", 0.9998, 0.3298, 0.0127], ["Ga", 0.1691, 0.668, 0.0561], ["Ga", 0.3337, 0.0005, 0.0557], ["Ga", 0.1654, 0.1653, 0.0552], ["Ga", 0.335, 0.5002, 0.0547], ["Ga", 0.5009, 0.8331, 0.0552], ["Ga", 0.4994, 0.334, 0.0553], ["Ga", 0.6663, 0.6662, 0.0543], ["Ga", 0.8336, 0.9995, 0.0542], ["Ga", 0.6672, 0.166, 0.0554], ["Ga", 0.8308, 0.4997, 0.0556], ["Ga", 0.9989, 0.8329, 0.0545], ["Ga", 0.9997, 0.3304, 0.0555], ["N", 0.0, 0.5, 0.069], ["N", 0.1667, 0.8333, 0.069], ["N", 0.0, 0.0, 0.069], ["N", 0.1667, 0.3333, 0.069], ["N", 0.3333, 0.6667, 0.069], ["N", 0.3333, 0.1667, 0.069], ["N", 0.5, 0.5, 0.069], ["N", 0.6667, 0.8333, 0.069], ["N", 0.5, 0.0, 0.069], ["N", 0.6667, 0.3333, 0.069], ["N", 0.8333, 0.6667, 0.069], ["N", 0.8333, 0.1667, 0.069], ["Ga", 0.0, 0.5, 0.1107], ["Ga", 0.1667, 0.8333, 0.1107], ["Ga", 0.0, 0.0, 0.1107], ["Ga", 0.1667, 0.3333, 0.1107], ["Ga", 0.3333, 0.6667, 0.1107], ["Ga", 0.3333, 0.1667, 0.1107], ["Ga", 0.5, 0.5, 0.1107], ["Ga", 0.6667, 0.8333, 0.1107], ["Ga", 0.5, 0.0, 0.1107], ["Ga", 0.6667, 0.3333, 0.1107], ["Ga", 0.8333, 0.6667, 0.1107], ["Ga", 0.8333, 0.1667, 0.1107], ["N", 0.1667, 0.6667, 0.1244], ["N", 0.3333, 1.0, 0.1244], ["N", 0.1667, 0.1667, 0.1244], ["N", 0.3333, 0.5, 0.1244], ["N", 0.5, 0.8333, 0.1244], ["N", 0.5, 0.3333, 0.1244], ["N", 0.6667, 0.6667, 0.1244], ["N", 0.8333, 1.0, 0.1244], ["N", 0.6667, 0.1667, 0.1244], ["N", 0.8333, 0.5, 0.1244], ["N", 0.0, 0.8333, 0.1244], ["N", 1.0, 0.3333, 0.1244], ["Ga", 0.1667, 0.6667, 0.1661], ["Ga", 0.3333, 1.0, 0.1661], ["Ga", 0.1667, 0.1667, 0.1661], ["Ga", 0.3333, 0.5, 0.1661], ["Ga", 0.5, 0.8333, 0.1661], ["Ga", 0.5, 0.3333, 0.1661], ["Ga", 0.6667, 0.6667, 0.1661], ["Ga", 0.8333, 1.0, 0.1661], ["Ga", 0.6667, 0.1667, 0.1661], ["Ga", 0.8333, 0.5, 0.1661], ["Ga", 0.0, 0.8333, 0.1661], ["Ga", 1.0, 0.3333, 0.1661], ["N", 0.0, 0.5, 0.1798], ["N", 0.1667, 0.8333, 0.1798], ["N", 0.0, 0.0, 0.1798], ["N", 0.1667, 0.3333, 0.1798], ["N", 0.3333, 0.6667, 0.1798], ["N", 0.3333, 0.1667, 0.1798], ["N", 0.5, 0.5, 0.1798], ["N", 0.6667, 0.8333, 0.1798], ["N", 0.5, 0.0, 0.1798], ["N", 0.6667, 0.3333, 0.1798], ["N", 0.8333, 0.6667, 0.1798], ["N", 0.8333, 0.1667, 0.1798], ["Ga", 0.0, 0.5, 0.2215], ["Ga", 0.1667, 0.8333, 0.2215], ["Ga", 0.0, 0.0, 0.2215], ["Ga", 0.1667, 0.3333, 0.2215], ["Ga", 0.3333, 0.6667, 0.2215], ["Ga", 0.3333, 0.1667, 0.2215], ["Ga", 0.5, 0.5, 0.2215], ["Ga", 0.6667, 0.8333, 0.2215], ["Ga", 0.5, 0.0, 0.2215], ["Ga", 0.6667, 0.3333, 0.2215], ["Ga", 0.8333, 0.6667, 0.2215], ["Ga", 0.8333, 0.1667, 0.2215], ["N", 0.1667, 0.6667, 0.2351], ["N", 0.3333, 1.0, 0.2351], ["N", 0.1667, 0.1667, 0.2351], ["N", 0.3333, 0.5, 0.2351], ["N", 0.5, 0.8333, 0.2351], ["N", 0.5, 0.3333, 0.2351], ["N", 0.6667, 0.6667, 0.2351], ["N", 0.8333, 1.0, 0.2351], ["N", 0.6667, 0.1667, 0.2351], ["N", 0.8333, 0.5, 0.2351], ["N", 0.0, 0.8333, 0.2351], ["N", 1.0, 0.3333, 0.2351], ["H", 0.3333, 1.0, 0.2569], ["H", 0.1667, 0.1667, 0.2569], ["H", 0.3333, 0.5, 0.2569], ["H", 0.5, 0.8333, 0.2569], ["H", 0.6667, 0.6667, 0.2569], ["H", 0.6667, 0.1667, 0.2569], ["H", 0.8333, 0.5, 0.2569], ["H", 0.0, 0.8333, 0.2569], ["H", 1.0, 0.3333, 0.2569], ["O", 0.2842, 0.5125, 0.8488], ["O", 0.0025, 0.503, 0.6361], ["Sc", 0.5123, 0.3762, 0.7206], ["O", 0.6599, 0.538, 0.7423], ["O", 0.6229, 0.3568, 0.688], ["Sc", 0.8598, 0.0232, 0.6614], ["Sc", 0.9954, 0.5152, 0.7198], ["O", 0.2048, 0.232, 0.8554], ["O", 0.8406, 0.1905, 0.6408], ["O", 0.9312, 0.5592, 0.8556], ["Sc", 0.008, 0.8066, 0.9423], ["O", 0.5172, 0.2131, 0.7402], ["O", 0.2141, 0.7785, 0.8496], ["O", 0.8571, 0.4286, 0.9202], ["Sc", 0.8068, 0.537, 0.7776], ["Sc", 0.575, 0.2934, 0.8255], ["Sc", 0.0267, 0.742, 0.8352], ["Sc", 0.6892, 0.2388, 0.6629], ["O", 0.4785, 0.661, 0.7285], ["O", 0.2646, 0.1123, 0.6942], ["O", 0.1753, 0.3504, 0.6389], ["O", 0.6597, 0.6531, 0.6892], ["O", 0.3242, 0.8758, 0.6876], ["O", 0.3135, 0.1613, 0.9629], ["O", 0.068, 0.3619, 0.7361], ["O", 0.0039, 0.6448, 0.7976], ["Sc", 0.0265, 0.3741, 0.6638], ["O", 0.9983, 0.9089, 0.7046], ["Sc", 0.8854, 0.2499, 0.9169], ["O", 0.0794, 0.134, 0.7349], ["O", 0.0655, 0.4107, 0.8059], ["O", 0.7173, 0.6646, 0.7932], ["Sc", 0.6753, 0.5148, 0.6595], ["O", 0.9186, 0.9328, 0.8019], ["Sc", 0.8327, 0.7245, 0.7183], ["O", 0.329, 0.1712, 0.6363], ["Si", 0.1358, 0.0363, 0.7187], ["O", 0.2075, 0.2242, 0.7978], ["O", 0.6691, 0.8952, 0.6373], ["Si", 0.9861, 0.2039, 0.7228], ["O", 0.222, 0.0005, 0.7436], ["Sc", 0.7182, 0.254, 0.7248], ["O", 0.0636, 0.9143, 0.8579], ["Sc", 0.0916, 0.0492, 0.8258], ["Sc", 0.3188, 0.3211, 0.6584], ["Sc", 0.4223, 0.1086, 0.9389], ["O", 0.5089, 0.4956, 0.9579], ["O", 0.1981, 0.5593, 0.9103], ["O", 0.1675, 0.8106, 0.9621], ["O", 0.7603, 0.3983, 0.8073], ["Sc", 0.6469, 0.9859, 0.9428], ["O", 0.4889, 0.3749, 0.8527], ["O", 0.5394, 0.2572, 0.9079], ["Sc", 0.1702, 0.3594, 0.7744], ["Sc", 0.3627, 0.2055, 0.7749], ["O", 0.8525, 0.6543, 0.6387], ["O", 0.6937, 0.234, 0.8511], ["O", 0.9113, 0.6228, 0.6967], ["Sc", 0.3041, 0.0023, 0.6584], ["O", 0.6659, 0.8405, 0.9599], ["O", 0.5843, 0.0957, 0.694], ["O", 0.0366, 0.2103, 0.9109], ["O", 0.3162, 0.3633, 0.9084], ["Sc", 0.5181, 0.5476, 0.7705], ["Sc", 0.6892, 0.4358, 0.9355], ["Sc", 0.4058, 0.0241, 0.7206], ["Sc", 0.3467, 0.391, 0.828], ["O", 0.6765, 0.3606, 0.6342], ["O", 0.0174, 0.9826, 0.9584], ["O", 0.8178, 0.1599, 0.9585], ["O", 0.3671, 0.3624, 0.7498], ["O", 0.7027, 0.9281, 0.692], ["O", 0.4076, 0.4473, 0.6925], ["Si", 0.5004, 0.6189, 0.6962], ["Sc", 0.3424, 0.4964, 0.9407], ["O", 0.9875, 0.0033, 0.6374], ["O", 0.171, 0.9379, 0.8058], ["O", 0.3389, 0.5269, 0.7917], ["O", 0.4562, 0.1284, 0.8003], ["O", 0.7049, 0.0861, 0.9051], ["Si", 0.8346, 0.8124, 0.7788], ["Sc", 0.2232, 0.9191, 0.8824], ["O", 0.3922, 0.9332, 0.9098], ["O", 0.6226, 0.292, 0.9625], ["O", 0.9991, 0.1966, 0.6881], ["O", 0.7575, 0.8441, 0.7525], ["Sc", 0.0133, 0.5462, 0.8929], ["O", 0.9792, 0.3613, 0.8749], ["Sc", 0.3114, 0.714, 0.713], ["O", 0.1294, 0.5632, 0.6858], ["Sc", 0.6575, 0.9227, 0.7321], ["O", 0.8336, 0.4246, 0.7465], ["O", 0.1554, 0.681, 0.7389], ["O", 0.3365, 0.6623, 0.9605], ["Sc", 0.3663, 0.2465, 0.8825], ["O", 0.4923, 0.0258, 0.6393], ["Sc", 0.2664, 0.7499, 0.9316], ["Sc", 0.23, 0.5993, 0.8167], ["O", 0.8576, 0.3383, 0.6909], ["O", 0.8219, 0.1334, 0.7341], ["O", 0.1869, 0.3372, 0.9615], ["Sc", 0.8895, 0.3807, 0.8352], ["O", 0.0898, 0.7495, 0.9094], ["O", 0.2999, 0.7874, 0.7947], ["O", 0.9301, 0.7619, 0.7592], ["O", 0.1666, 0.8342, 0.6372], ["Sc", 0.1413, 0.7951, 0.7717], ["Sc", 0.0252, 0.6629, 0.6607], ["Sc", 0.3435, 0.9465, 0.8206], ["O", 0.4943, 0.4759, 0.6379], ["Sc", 0.5403, 0.9047, 0.6679], ["O", 0.4347, 0.6969, 0.6774], ["Sc", 0.1674, 0.3726, 0.8813], ["Sc", 0.5738, 0.1244, 0.8824], ["O", 0.4887, 0.9936, 0.9625], ["Sc", 0.1563, 0.1673, 0.9361], ["O", 0.4952, 0.3889, 0.7969], ["O", 0.2422, 0.0733, 0.9105], ["O", 0.393, 0.0757, 0.8594], ["O", 0.4628, 0.8952, 0.7355], ["O", 0.8383, 0.6377, 0.9581]]}, "definitions": "The barrier for holes is the channel's valence edge less the insulator's, and that for electrons is the insulator's conduction edge less the channel's. By our own rule, the glass's valence edge passes over one filled level for every 20 anions, which in oxides usually puts it 0.2 to 0.7 eV under the highest, and with nitrogen can put it further. Its conduction edge passes over up to as many empty levels that are spread over fewer than ten atoms.", "notes_on_the_results": {"known_limit": "Against 12 measured cases on GaN and SiC, ten of this method's conduction edges were within about 0.8 eV, as often high as low. MgO's was about 3 eV too low, and that of an oxide of Al and Ti 1.5 eV too high. So a change in the barrier for electrons between insulators was no better than predicting none. "}, "run_times": ["r²SCAN and HSE06 on the channel's crystal (4 atoms): 11 s on 16 vCPUs (Intel Xeon).", "melt, quench and vibrations of the glass with PET-MAD, 6 runs (107 atoms): 1,843 to 2,151 s each on 4 vCPUs (AMD EPYC).", "r²SCAN relaxation of the glass in the DFT code, 6 runs (107 atoms): 164 to 900 s each on 16 vCPUs (AMD EPYC, Intel Xeon).", "levels of the glass in the DFT code, once with HSE06 and twice with dielectric-dependent PBE0, 6 runs (107 atoms): 231 to 603 s each on 16 vCPUs (AMD EPYC, Intel Xeon).", "melt and quench of the insulator on the channel with PET-MAD, 10 runs (289 atoms): 643 to 1,403 s each on 16 vCPUs (AMD EPYC, Intel Xeon).", "r²SCAN relaxation of the stack in the DFT code, 10 runs (379 atoms): 439 to 1,582 s each on 16 vCPUs (AMD EPYC, Intel Xeon)."]}